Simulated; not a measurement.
{"formula": "Ni14CuSi", "space_group": "Amm2", "property": "plasma frequency and Fermi velocity", "method": {"name": "r²SCAN", "program": "The DFT code and BoltzTraP2 26.3.1", "known_error": "In our tests on 28 metals, its plasma frequencies missed the measured ones by 13% in the median and were mostly too high, most of all in the magnets Fe and FeSn, at 1.7 and 2.6 times the measured."}, "notes": ["BoltzTraP2 interpolated the bands from 3885 irreducible k-points. The sums over the Fermi surface are at 300 K, without spin–orbit coupling. The plasma frequency is Drude's, unscreened. All electrons are taken to have one mean free path λ, which isn't calculated. Correlations that make electrons heavier are left out.", "These are the figures of the magnetic order that is given, and can change much with that order.", "The remaining notes are on the crystal's structure and ground state.", "r²SCAN can give a metal moments that are too large, or that the real one lacks, and can choose the wrong order."], "structure": {"cell": {"a": 8.059, "b": 4.938, "c": 8.501}, "sites": [["Ni", "2a", 0, 0, 0], ["Ni", "2a", 0, 0, 0.5005], ["Ni", "4c", 0.2463, 0, 0.1674], ["Ni", "4c", 0.2523, 0, 0.6687], ["Ni", "4d", 0, 0.249, 0.7504], ["Ni", "4e", 0.5, 0.2487, 0.0843], ["Ni", "8f", 0.2512, 0.2479, 0.9174], ["Cu", "2b", 0.5, 0, 0.334], ["Si", "2b", 0.5, 0, 0.8358]], "relaxed_in": "r²SCAN", "starting_structure": "a calculated one from the Alexandria database"}, "values": {"plasma_frequency_eV": 4.3, "rms_fermi_velocity_1e5_m_per_s": 2.72, "resistivity_times_mean_free_path_1e-16_ohm_m2": 9.64, "lowest_plasma_frequency_eV": 4.16, "highest_plasma_frequency_eV": 4.52, "resistivity_times_mean_free_path_along_best_axis_1e-16_ohm_m2": 7.78, "resistivity_times_mean_free_path_along_worst_axis_1e-16_ohm_m2": 11.7, "spin_polarisation_of_current_percent": 45}, "ground_state": {"method": "r²SCAN", "program": "dft", "energy_above_hull_meV_per_atom": 48, "magnetic_order": "ferromagnetic"}, "notes_on_the_results": {"notes": ["The plasma frequency is 4.52 eV along b, 4.19 along c and 4.16 along a, with a root mean square of 4.30.", "The resistivity times λ is 7.78 × 10⁻¹⁶ Ω m² along b, 10.3 along c and 11.7 along a, with a harmonic mean of 9.64.", "The mean plasma frequency is 3.66 eV for the majority spin and 2.25 eV for the minority spin, which add in squares. In these sums the two spins have 0.16 and 0.85 states per eV and atom, with root-mean-square velocities of 5.88 and 1.55 × 10⁵ m/s. With one relaxation time, the current's spin polarisation is 45%, in favour of the majority spin."]}, "run_times": {"this_property": ["r²SCAN single point with band energies, 34 runs (16 atoms, 1,296 k-points, spin-polarised): from 94 s (bands at 207 k-points) to 5.6 min (bands at 160 k-points) on 16 vCPUs, summing to 2.0 h.", "BoltzTraP2, band interpolation and Boltzmann transport, 4 runs (16 atoms, 28 bands): from 13 s (93 irreducible k-points) to 23 s (1,412 irreducible k-points) on 4 vCPUs (AMD EPYC), summing to 73 s.", "BoltzTraP2, band interpolation and Boltzmann transport (16 atoms, 28 bands, 3,885 irreducible k-points): 71 s on 32 vCPUs (Intel Xeon).", "Together these used 33 vCPU-hours."]}}